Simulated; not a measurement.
{"title": "A matched pair for the selective deposition of Mo: MoCp₂H₂, with AcOH as the inhibitor, on TiN(100) and on Al₂O₃", "precursor": "MoCp₂H₂ [bis(cyclopentadienyl)dihydridomolybdenum]", "inhibitor": "AcOH [acetic acid]", "co-reactant": "H₂ [hydrogen]", "series": ["Selective deposition: each precursor, after AcOH [acetic acid], on two surfaces. The first is bare TiN(100), and the second is amorphous Al₂O₃ with 7.2 OH per nm²", "Selective deposition: MoCp₂H₂ [bis(cyclopentadienyl)dihydridomolybdenum], after each inhibitor, on two surfaces. The first is bare TiN(100), and the second is amorphous Al₂O₃ with 7.2 OH per nm²"], "method": "Plane-wave PAW DFT, on periodic slabs. Learned potentials quenched any glass and proposed the poses and paths, and r²SCAN+rVV10 refined the lowest, so it gives the structures, bond lengths and charges. The other functionals' energies are single points on those structures, with hybrids only where the slab has a gap. A lower pose or path may exist, and only a few sorts of first reaction were searched. On a layer those were up to three sorts at what is left of the surface, and one attack on the inhibitor.", "known_errors": "Such calculations failed our test of whether they predict a measured selectivity. A kinetic rule, which we fixed beforehand, turned their energies into a call of growth on one surface, on the other, or with no selectivity. It was right for 22 of 50 published cases (44%), where always saying “no selectivity” is right for 25. Of the 25 selective cases it got 6 and had 3 backwards, and it called 9 of the other 25 selective. Where all the functionals agreed it was right for 19 of 38. On 24 further cases it got 11, as does that same guess. This tests the slabs, the energies and that rule together, and says nothing of any one energy's accuracy. The simpler comparisons of rates that are given here weren't tested themselves, and neither they nor the methods' agreement should be read as a forecast of whether or where a film grows. Each surface is one small, ideal patch, which is taken to stay as it is. A rate is that of the most reactive site that was found, however scarce, so a face with few such sites can seem as reactive as one with many. Steps, grain boundaries, dirt, later reactions, the precursor's decomposition in the gas and the growth of nuclei are left out, so a ratio of first steps' rates isn't a film's selectivity. This method's transition states missed our check against measurements: r²SCAN+rVV10 put 18 of 19, mostly of small molecules on silicon and metals, lower against the gas than experiments do, and was off by 0.38 eV on average (76% of their mean size, or 3.7 decades in a rate at 250 °C), and rev-vdW-DF2 by 0.30 eV (59%). A second check judged r²SCAN+rVV10's mean errors by pass marks that we fixed beforehand. Its measurements are mostly of small molecules, and its desorptions mostly of weakly bound ones, near 200 K. The 55 free-energy barriers to desorption from metals were 22% off, mostly too high, which passes, but is no better than guessing one value for all (rev-vdW-DF2 was 30% off, mostly too low, and misses). Without Au and Ag r²SCAN+rVV10's error is 32%, which would miss. The 31 on bare oxides and graphite were 18% off, which passes (rev-vdW-DF2 was 29% off, and misses). The 20 prefactors of desorption were 1.5 decades off, mostly too high, which only just passes, but is no better than guessing one value for all. The 16 free-energy barriers to a first reaction on metals were 26% off, mostly too low, which misses (rev-vdW-DF2 was 26% off, mostly too low, and misses). The 14 free-energy barriers to a layer's decomposition on metals were 51% off, mostly too high, which misses, and is no better than guessing one value for all (rev-vdW-DF2 was 50% off, and misses). The worst was four times too high, in a perfect layer that left its fragments no free site, and 3 more layers gave no value. The 10 chances that a precursor reacts at a collision were 4.2 decades off, too high in 8, which misses, and is no better than guessing one value for all (rev-vdW-DF2 was 4.0 decades off, too high in 8, and misses). About half of those references are our estimates from the dose that saturates a face, whereas the calculation is for its best site. The 12 chances that H₂ or CH₄ reacts at a collision with a metal were 1.6 decades off, too high in 12, which passes (rev-vdW-DF2 was 1.0 decades off, too high in 10, and passes). The 43 full layers' densities were 27% off, which misses. On metals the outcome was right for 42 of 43 molecules that react on heating, and 18 of 27 that leave whole, which misses. Another 5 of its slowest cases hadn't ended. No rate was checked for a precursor of Mo, Ru or Hf, on a native oxide, or for any precursor on a layer. The Al₂O₃ slab isn't in its lowest form. The values here count from the slab as it was prepared, unless they say otherwise.", "definitions": "Energies are electronic ones, in eV, with no zero-point term. A binding energy, a top and a reaction energy count from the surface and the molecule apart, and are negative where they lie lower. A reaction's top is its highest saddle, or what stands in for one, and its products may lie higher still. Its barrier is that top above the whole molecule's bound state, as it's given. No barrier was searched between that state and the gas or a path's start, so the desorption barrier is taken as the binding's size. A reaction's values are those of the site where its path was followed, and its product may lie lower at another. A table of the fastest reaction's rates takes each method's own fastest at each temperature. But on a layer each reaction's way in from the gas was followed too, and gives the top where it's the harder step. A layer's loss counts from the intact layer, with any co-reactant apart. It's that of one of the better-held molecules, so a weaker one may go sooner, and the last ones later. A method that has no value for it is given r²SCAN+rVV10's in the fates. Those and the uptakes are a freshly dosed layer's, before any co-reactant. A star marks what is bound to the surface, and ·H a molecule or ligand that has taken up a hydrogen.", "rates": {"about": "Rates are by transition-state theory, from each named method's energies on r²SCAN+rVV10's structures, with a value for each temperature. The spread is the range of the methods' logarithms. rev-vdW-DF2 and optB88-vdW are close kin, so their agreement shows little. Gases are ideal, with their translation, rigid rotation, symmetry number and spin. Calculated vibrations are r²SCAN+rVV10's harmonic ones, of the whole molecule and of the surface's light atoms that it engages. A small imaginary one counts as real, and any under 50 cm⁻¹ is raised to that. Estimated vibrations come from a rule of ours, which turns a gas's rigid motions into soft vibrations and is fitted to calculated ones, so their prefactors are only typical ones. On 919 calculated states, most of them outside that fit, it misses the free energy's thermal part by 12% on average (about 13-fold in a rate at 280 °C), and by far more with bulky ligands, so it's shifted to match a like calculated state where there is one. For a bulky precursor that is bonded or reacting on an insulator's layer, that shift instead comes from fits of ours to how tightly its structure is held, made on about 4,000 calculated states. With each face left out in turn, they miss those states' thermal part by 5% on average (about threefold in a rate at 250 °C). They're less sure in the most crowded states, and at a top that is no saddle. On a conductor's layer the same fits are used, and are less sure, since they were made on insulators. They're corrected there by half of their mean miss on the clean face, for that precursor or else for others. Every site is taken to cover 0.2 nm², to match the calculated one, to ignore its neighbours and to trap each molecule that strikes it while it's empty. Desorption follows from that by detailed balance. “At once” marks a constant over kT/h, about 10¹³ s⁻¹, where this theory fails and no spread is given. A reaction's rate is how fast an unreacted site is converted for good, if that were its only reaction. A product can fall back until its by-product leaves, or until a further step uses it up, which is assumed to take a second. Only the time that a site spends unreacted is counted, so a rate can exceed that step's. A layer's group that leaves as a molecule counts as lost only once it's in the gas. An H atom that splits off an arriving molecule on a metal is assumed not to return. The rate includes the wait for a molecule, so it can't exceed the collisions, and methods that all reach that limit may still differ on the barrier. Tunnelling, other conformers and a weakly bound molecule's free gliding are left out, so the spread isn't the whole error. These are single steps on an ideal face, and not rates of growth.", "celsius": [150, 250, 350], "pressures_Pa": {"precursor": 10, "inhibitor": 100, "co-reactant": 100}}, "surfaces": {"TiN(100)": {"is": "bare TiN(100)", "work_function_eV": {"r²SCAN+rVV10": 2.79}}, "Al₂O₃": {"is": "amorphous Al₂O₃ with 7.2 OH per nm²", "note": "This is one patch of 1.1 nm² of one glass, whose sites differ from each other and from other patches'.", "slab's_band_edges_from_the_vacuum_eV": {"r²SCAN+rVV10": {"highest_filled": -6.72, "lowest_empty": -2.14}, "HSE06-D3(BJ)": {"highest_filled": -7.6, "lowest_empty": -1.92}}}}, "precursor_on_the_clean_surfaces": {"TiN(100)": {"cell": "1.16 nm², 104 atoms before the gas, 3×3 k-points and 510 eV", "doubts": ["Some of these results are doubtful; see the notes after them."], "whole_molecule": {"held_by": "1 bond between its Mo and the face's N, 1 bond between its C and the face's Ti and 2 bonds between its H and the face's Ti", "shortest_distances_Å": {"its Mo to the face's N": 2.15, "its C to the face's Ti": 2.34, "its H to the face's Ti": 1.98}, "its_most_stretched_bond": "Mo–C, by 103%", "bader_charge_of_the_bound_molecule_e": -0.88, "binding_energy_eV": {"r²SCAN+rVV10": -2.17, "rev-vdW-DF2": -1.79, "optB88-vdW": -2.03, "spread": "0.38 eV (18%)"}, "vibrations": "calculated"}, "fastest_reaction_by_r²SCAN+rVV10_at_250_C": {"equation": "MoCp₂H₂ → MoH₂(C₅H₅)* + C₅H₅*", "doubts": ["Some of these results are doubtful; see the notes after them."], "sort": "scission of its Mo–C₅H₅ bond", "lengths_at_its_top_Å": {"Mo–C, parting": 5.2}, "bader_charge_of_the_gas's_atoms_at_its_end_e": -0.97, "reaction_energy_eV": {"r²SCAN+rVV10": -2.32, "rev-vdW-DF2": -1.91, "optB88-vdW": -2.2, "spread": "0.41 eV (18%)"}, "vibrations": "calculated", "log10_prefactor_per_second_at_250_C": 13.2, "notes_on_the_results": {"doubts": ["By r²SCAN+rVV10 at 250 °C its product mostly falls back, so its rate rests on the assumed further step, and would be higher if that is quicker.", "One of its bonds parts where no saddle was located, so its saddle is that of another stage.", "On its path the molecule comes near its periodic image, so the values include that contact."]}}, "other_reactions": [{"equation": "MoCp₂H₂ → C₁₀H₁₁Mo* + H*, by C–H scission, with the H going to the face's N", "doubts": ["Some of these results are doubtful; see the notes after them."], "r²SCAN+rVV10": {"reaction_energy_eV": -1.12}, "notes_on_the_results": {"doubts": ["At 250 °C its product mostly falls back.", "On its path the molecule comes near its periodic image, so the values include that contact."]}}], "notes_on_the_results": {"doubts": ["The bound molecule comes within 2.2 Å of its periodic image, so its energy includes that contact.", "The bound molecule has a bond far longer than in the gas (Mo–C, by 103%), so it's only loosely called whole. Its binding, and the barriers that count from it, are those of a molecule that has already opened or partly come apart."]}}, "Al₂O₃": {"whole_molecule": {"held_by": "no bond or hydrogen bond, going by distances", "shortest_distances_Å": {"its H to the face's Al": 1.94}, "its_most_stretched_bond": "Mo–C, by 5%", "bader_charge_of_the_bound_molecule_e": 0.03, "binding_energy_eV": {"r²SCAN+rVV10": -1.13, "rev-vdW-DF2": -1.0, "optB88-vdW": -1.26, "HSE06-D3(BJ)": -1.23, "ωB97M-V": -1.23, "spread": "0.26 eV (23%)"}, "vibrations": "calculated", "desorption": {"log10_prefactor_per_second_at_250_C": 17.4, "log10_rate_constant_per_second": {"r²SCAN+rVV10": [7.6, 9.2], "rev-vdW-DF2": [6.8, 8.9, 10.2], "optB88-vdW": [3.8, 6.4, 8.1], "HSE06-D3(BJ)": [4.1, 6.6, 8.3], "ωB97M-V": [4.1, 6.7, 8.4]}}}, "fastest_reaction_by_r²SCAN+rVV10_at_250_C": {"equation": "O–H* + MoCp₂H₂ → O–MoH₂(C₅H₅)* + CpH", "sort": "exchange of its C₅H₅ with the face's O–H", "lengths_at_its_top_Å": {"O–H, parting": 1.31, "H–C, forming": 1.31, "Mo–O, forming": 1.94}, "reaction_energy_with_the_by_product_in_the_gas_eV": {"r²SCAN+rVV10": 0.65, "rev-vdW-DF2": 0.61, "optB88-vdW": 0.38, "HSE06-D3(BJ)": 0.65, "ωB97M-V": 0.72, "spread": "0.34 eV (52%)"}, "desorption_barrier_of_the_by_product_eV": {"r²SCAN+rVV10": 0.71, "rev-vdW-DF2": 0.63, "optB88-vdW": 0.78, "HSE06-D3(BJ)": 0.62, "ωB97M-V": 0.53, "spread": "0.25 eV (35%)"}, "vibrations": "calculated", "log10_prefactor_per_second_at_250_C": 12.6}, "other_reactions": [{"equation": "MoCp₂H₂ → MoH(C₅H₅)₂* + H*", "r²SCAN+rVV10": {"reaction_energy_eV": 0.74}, "notes_on_the_results": {"doubts": ["At 250 °C its product mostly falls back."]}}, {"equation": "O–H* + MoCp₂H₂ → O–MoH(C₅H₅)₂* + H₂", "r²SCAN+rVV10": {"reaction_energy_with_the_by_product_in_the_gas_eV": -0.11}}]}}, "inhibitor_on_the_clean_surfaces": {"TiN(100)": {"cell": "1.16 nm², 104 atoms before the gas, 3×3 k-points and 540 eV", "doubts": ["Some of these results are doubtful; see the notes after them."], "whole_molecule": {"held_by": "1 bond between its O and the face's Ti and 1 hydrogen bond between its H and the face's N", "shortest_distances_Å": {"its O to the face's Ti": 2.17, "its H to the face's N": 1.56}, "its_most_stretched_bond": "O–H, by 9%", "bader_charge_of_the_bound_molecule_e": -0.11, "binding_energy_eV": {"r²SCAN+rVV10": -1.21, "rev-vdW-DF2": -1.04, "optB88-vdW": -1.12, "spread": "0.17 eV (14%)"}, "vibrations": "calculated", "desorption": {"log10_prefactor_per_second_at_250_C": 17.2, "log10_rate_constant_per_second": {"r²SCAN+rVV10": [3.3, 5.9, 7.7], "rev-vdW-DF2": [5.2, 7.5, 9.1], "optB88-vdW": [4.4, 6.8, 8.5], "spread": [1.9, 1.6]}}}, "fastest_reaction_by_r²SCAN+rVV10_at_250_C": {"equation": "AcOH → OAc* + H*, by O–H scission, with the H going to the face's N", "sort": "scission of its O–H bond at the face's N", "lengths_at_its_top_Å": {"O–H, parting": 1.17, "H–N, forming": 1.35}, "bader_charge_of_the_gas's_atoms_at_its_end_e": -0.4, "reaction_energy_eV": {"r²SCAN+rVV10": -1.87, "rev-vdW-DF2": -1.57, "optB88-vdW": -1.7, "spread": "0.30 eV (16%)"}, "vibrations": "calculated"}, "notes_on_the_results": {"doubts": ["The program warned of the electronic state or energy of the bound molecule (density in vacuum)."]}}, "Al₂O₃": {"doubts": ["Some of these results are doubtful; see the notes after them."], "whole_molecule": {"held_by": "1 bond between its O and the face's Al and 1 hydrogen bond between its H and the face's O", "shortest_distances_Å": {"its O to the face's Al": 1.88}, "its_most_stretched_bond": "O–H, by 12%", "bader_charge_of_the_bound_molecule_e": -0.08, "binding_energy_eV": {"r²SCAN+rVV10": -1.5, "rev-vdW-DF2": -1.32, "optB88-vdW": -1.42, "HSE06-D3(BJ)": -1.42, "ωB97M-V": -1.42, "spread": "0.18 eV (12%)"}, "vibrations": "calculated", "desorption": {"log10_prefactor_per_second_at_250_C": 18.4, "log10_rate_constant_per_second": {"r²SCAN+rVV10": [1.2, 4.5, 6.7], "rev-vdW-DF2": [3.3, 6.2, 8.1], "optB88-vdW": [2.2, 7.4], "HSE06-D3(BJ)": [2.2, 7.4], "ωB97M-V": [2.2, 7.4]}}}, "fastest_reaction_by_r²SCAN+rVV10_at_250_C": {"equation": "OH* + AcOH → OAc* + H₂O", "sort": "condensation of its O–H with the face's O–H group", "lengths_at_its_top_Å": {"O–H, parting": 1.03, "H–O, forming": 1.53, "Al–O, forming": 2.64}, "reaction_energy_with_the_by_product_in_the_gas_eV": {"r²SCAN+rVV10": -0.63, "rev-vdW-DF2": -0.54, "optB88-vdW": -0.62, "HSE06-D3(BJ)": -0.71, "ωB97M-V": -0.67, "spread": "0.17 eV (27%)"}, "the_same_with_the_product_settled_to_a_lower_form_which_the_rates_do_not_use_eV": {"r²SCAN+rVV10": -0.81, "rev-vdW-DF2": -0.67, "optB88-vdW": -0.75, "HSE06-D3(BJ)": -0.77, "ωB97M-V": -0.9, "spread": "0.23 eV (28%)"}, "desorption_barrier_of_the_by_product_eV": {"r²SCAN+rVV10": 0.39, "rev-vdW-DF2": 0.35, "optB88-vdW": 0.35, "HSE06-D3(BJ)": 0.23, "ωB97M-V": 0.24, "spread": "0.16 eV (41%)"}, "vibrations": "calculated and estimated"}, "other_reactions": [{"equation": "AcOH → OAc* + H*, by O–H scission", "doubts": ["Some of these results are doubtful; see the notes after them."], "r²SCAN+rVV10": {"reaction_energy_eV": -1.46}, "notes_on_the_results": {"doubts": ["At 250 °C its product mostly falls back.", "Its top is a saddle that a separate search of ours found, and wasn't converged again here.", "Its reaction energy is that of a lower form of the product, to which no way was calculated."]}}], "notes_on_the_results": {"doubts": ["One of the face's protons moved to, or well towards, another atom under the bound molecule. The binding includes that, and no barrier to it was searched for."]}}}, "inhibitor_layers": {"TiN(100)": {"form": "a layer of C₂H₃O₂ from AcOH, held by O–Ti bonds (AcOH → C₂H₃O₂* + ½ H₂)", "molecules_in_the_cell": 10, "molecules_per_nm2": 5.6, "height_Å": 4.5, "bonds_to_the_face": {"O–Ti": {"for_each_molecule": 2.0, "mean_Å": 2.05}}, "share_of_the_face_hidden_from_above": 0.87, "widest_opening_from_above_Å": 1.7, "widest_opening_with_one_missing_Å": 4.1, "energy_of_adding_the_first_eV": {"r²SCAN+rVV10": -2.52, "rev-vdW-DF2": -2.22, "optB88-vdW": -2.38, "spread": "0.30 eV (12%)"}, "loss_by_heat": {"equation": "C₂H₃O₂* → C₂H₃O* + O*", "doubts": ["An acid's layer on a metal may also decompose by C–H scission, which wasn't searched, and so may go far sooner than this.", "Some of these results are doubtful; see the notes after them."], "reaction_energy_eV": {"r²SCAN+rVV10": 1.97, "rev-vdW-DF2": 2.08, "optB88-vdW": 1.93, "spread": "0.15 eV (8%)"}, "vibrations": "calculated and estimated", "notes_on_the_results": {"doubts": ["By r²SCAN+rVV10 at 250 °C its product mostly falls back, so its rate of crossing is an upper limit on its decomposing by this path.", "In C₂H₃O₂* → C₂H₃O* + O* nothing was followed to the gas. Its products lie where the path ended, which may be far above their lowest places. So the molecule may decompose nearly as fast as it crosses that top."]}}, "loss_by_H₂": {"equation": "C₂H₃O₂* + H₂ → AcOH + H*", "doubts": ["Some of these results are doubtful; see the notes after them."], "note": "In r²SCAN+rVV10 its top is crossed far faster than this, and the rate is set by the escape of what leaves.", "reaction_energy_with_the_by_product_adsorbed_eV": {"r²SCAN+rVV10": 1.04, "rev-vdW-DF2": 1.06, "optB88-vdW": 1.09, "spread": "0.05 eV (5%)"}, "reaction_energy_with_the_by_product_in_the_gas_eV": {"r²SCAN+rVV10": 2.88, "rev-vdW-DF2": 2.73, "optB88-vdW": 2.93, "spread": "0.20 eV (7%)"}, "vibrations": "calculated", "log10_rate_per_molecule_per_second": {"r²SCAN+rVV10": [-26.1, -19.5, -15.0], "rev-vdW-DF2": [-24.4, -18.1, -13.8], "optB88-vdW": [-26.7, -20.0, -15.4], "spread": [2.3, 1.9, 1.6]}, "notes_on_the_results": {"doubts": ["Another proposed path, which might be lower, came to nothing in DFT.", "Its saddle is very loose, or another motion's."]}}}, "Al₂O₃": {"form": "a layer of C₂H₃O₂ from AcOH, held by O–Al bonds, in place of some of the face's OH (AcOH + OH* → C₂H₃O₂* + H₂O)", "height_Å": 2.7, "bonds_to_the_face": {"O–Al": {"for_each_molecule": 1.7, "mean_Å": 1.9}}, "hydrogen_bonds": {"the face's O–H to its O": {"for_each_molecule": 0.3, "mean_Å": 1.66}}, "share_of_the_face_hidden_from_above": 0.86, "widest_opening_from_above_Å": 1.9, "widest_opening_with_one_missing_Å": 3.0, "face's_protons_left_in_the_cell": {"O–H": 2}, "energy_of_adding_the_first_eV": {"r²SCAN+rVV10": -0.81, "rev-vdW-DF2": -0.65, "optB88-vdW": -0.74, "HSE06-D3(BJ)": -0.77, "ωB97M-V": -0.88, "spread": "0.23 eV (28%)"}, "loss_by_heat": {"equation": "C₂H₃O₂* + H* → AcOH", "doubts": ["Some of these results are doubtful; see the notes after them."], "reaction_energy_with_the_by_product_in_the_gas_eV": {"r²SCAN+rVV10": 1.82, "rev-vdW-DF2": 1.57, "optB88-vdW": 1.78, "HSE06-D3(BJ)": 1.63, "ωB97M-V": 1.86, "spread": "0.29 eV (16%)"}, "vibrations": "calculated and estimated", "notes_on_the_results": {"doubts": ["Its top has no imaginary vibration among the atoms that were moved, so it's very flat, or needs more of the face to move.", "Bonds other than its own changed too, and the energies include that.", "The step C₂H₃O₂* + H* → AcOH uses up a cell's 2 remaining acidic H, so by itself it can take at most 2 of its 6 molecules, and only thins the layer.", "The layer is crowded, in that its weakest molecule gains 1.1 eV less than a lone one in r²SCAN+rVV10. Any one molecule's loss can relieve that, so a fast loss may only thin the layer."]}}, "loss_by_H₂": {"equation": "C₂H₃O₂* + H₂ → AcOH + H*", "doubts": ["Some of these results are doubtful; see the notes after them."], "reaction_energy_with_the_by_product_in_the_gas_eV": {"r²SCAN+rVV10": 1.91, "rev-vdW-DF2": 1.73, "optB88-vdW": 1.91, "HSE06-D3(BJ)": 1.75, "ωB97M-V": 1.89, "spread": "0.18 eV (9%)"}, "vibrations": "calculated", "log10_rate_per_molecule_per_second": {"r²SCAN+rVV10": [-15.1, -10.7, -7.9], "rev-vdW-DF2": [-13.1, -9.7, -7.6], "optB88-vdW": [-15.1, -10.7, -8.0], "HSE06-D3(BJ)": [-13.2, -9.6, -7.5], "ωB97M-V": [-15.0, -11.1, -8.8], "spread": [2.0, 1.5, 1.3]}, "notes_on_the_results": {"doubts": ["The layer is crowded, in that its weakest molecule gains 1.1 eV less than a lone one in r²SCAN+rVV10. Any one molecule's loss can relieve that, so a fast loss may only thin the layer."]}}, "notes_on_the_results": {"doubts": ["At 200 °C, with the inhibitor at 100 Pa and what it gives off at 0.1 Pa, this layer's free energy is up to 0.5 eV a cell above that of a layer of 4 molecules, by r²SCAN+rVV10 and a lone molecule's thermal terms. So it would fill only with more of the inhibitor, or less of that gas."]}}}, "precursor_on_a_full_layer": {"TiN(100)": {"not_searched": ["The clean face's reaction MoCp₂H₂ → C₁₀H₁₁Mo* + H*, by C–H scission, with the H going to the face's N wasn't searched here."], "whole_molecule": {"held_by": "no bond or hydrogen bond, going by distances", "shortest_distances_Å": {"its Mo to an inhibitor's H": 2.94}, "height_of_its_Mo_above_the_undisturbed_layer's_highest_heavy_atom_Å": 2.7, "bader_charge_of_the_bound_molecule_e": 0.04, "binding_energy_eV": {"r²SCAN+rVV10": -0.55, "rev-vdW-DF2": -0.42, "optB88-vdW": -0.64, "spread": "0.22 eV (40%)"}, "vibrations": "estimated", "desorption": {"log10_prefactor_per_second_at_250_C": 17.0, "log10_rate_constant_per_second": {"r²SCAN+rVV10": [11.8, 12.8, "at once"], "rev-vdW-DF2": ["at once", "at once", "at once"], "optB88-vdW": [10.7, 11.9, 12.7]}}}, "fastest_reaction_by_r²SCAN+rVV10_at_250_C": {"equation": "[C₂H₃O₂]* + MoCp₂H₂ → H* + [C₂H₃O₂]MoH(C₅H₅)₂*, where the inhibitor's group is in square brackets", "doubts": ["Its way in between the inhibitors wasn't followed all the way from the gas, and may have a higher point.", "Some of these results are doubtful; see the notes after them."], "sort": "an attack at the O that anchors the inhibitor, with a ligand going to the face's Ti", "lengths_at_its_top_Å": {"Mo–H, parting": 2.47, "Mo–O, forming": 2.66, "H–Ti, forming": 2.12}, "reaction_energy_eV": {"r²SCAN+rVV10": 1.59, "rev-vdW-DF2": 1.85, "optB88-vdW": 1.5, "spread": "0.35 eV (22%)"}, "vibrations": "estimated", "log10_prefactor_per_second_at_250_C": 10.6, "notes_on_the_results": {"doubts": ["By r²SCAN+rVV10 at 250 °C its product mostly falls back, so its rate rests on the assumed further step, and would be higher if that is quicker.", "Its saddle wasn't followed down to the reactants and the products."]}}}, "Al₂O₃": {"not_searched": ["The clean face's reaction O–H* + MoCp₂H₂ → O–MoH(C₅H₅)₂* + H₂ wasn't searched here.", "The clean face's reaction MoCp₂H₂ → MoH(C₅H₅)₂* + H* wasn't searched here."], "whole_molecule": {"held_by": "no bond or hydrogen bond, going by distances", "shortest_distances_Å": {"its H to an inhibitor's O": 2.29}, "height_of_its_Mo_above_the_undisturbed_layer's_highest_heavy_atom_Å": 2.7, "bader_charge_of_the_bound_molecule_e": 0.0, "binding_energy_eV": {"r²SCAN+rVV10": -0.64, "rev-vdW-DF2": -0.54, "optB88-vdW": -0.79, "HSE06-D3(BJ)": -0.65, "ωB97M-V": -0.74, "spread": "0.25 eV (39%)"}, "vibrations": "estimated", "desorption": {"log10_prefactor_per_second_at_250_C": 17.0, "log10_rate_constant_per_second": {"r²SCAN+rVV10": [10.7, 12.0, 12.8], "rev-vdW-DF2": [11.9, 12.9, "at once"], "optB88-vdW": [9.0, 10.5, 11.6], "HSE06-D3(BJ)": [10.6, 11.8, 12.7], "ωB97M-V": [9.5, 11.0, 12.0], "spread": [2.4, null]}}}, "fastest_reaction_by_r²SCAN+rVV10_at_250_C": {"equation": "[C₂H₃O₂]* + MoCp₂H₂ → H* + [C₂H₃O₂]MoH(C₅H₅)₂*, where the inhibitor's group is in square brackets", "doubts": ["Its way in between the inhibitors wasn't followed all the way from the gas, and may have a higher point.", "Some of these results are doubtful; see the notes after them."], "sort": "an attack at the O that anchors the inhibitor, with a ligand going to the face's Al", "lengths_at_its_top_Å": {"Mo–H, parting": 2.45, "Mo–O, forming": 3.05, "H–Al, forming": 1.73}, "reaction_energy_eV": {"r²SCAN+rVV10": 1.33, "rev-vdW-DF2": 1.45, "optB88-vdW": 1.11, "HSE06-D3(BJ)": 1.42, "ωB97M-V": 1.16, "spread": "0.34 eV (26%)"}, "vibrations": "estimated", "log10_prefactor_per_second_at_250_C": 11.0, "notes_on_the_results": {"doubts": ["Its saddle wasn't followed down to the reactants and the products.", "The search met a form of the layer that lies 0.28 eV below the one that it was given, and its energies count from that.", "Other bonds changed too, or an inhibitor was pushed up, and the energies include that."]}}, "other_reactions": [{"equation": "O–H* + MoCp₂H₂ → O–MoH₂(C₅H₅)* + CpH", "doubts": ["Some of these results are doubtful; see the notes after them."], "r²SCAN+rVV10": {"reaction_energy_with_the_by_product_in_the_gas_eV": 2.92}, "notes_on_the_results": {"doubts": ["The search met a form of the layer that lies 0.28 eV below the one that it was given, and its energies count from that.", "The search moved inhibitors by up to 2.3 Å across the face, and the energies include that. No barrier to those moves was calculated, so the layer may block more than this shows.", "Other bonds changed too, or an inhibitor was pushed up, and the energies include that."]}}], "notes_on_the_results": {"doubts": ["The search met a form of the layer that lies 0.28 eV below the one that it was given, and its energies count from that."]}}}, "precursor_on_a_layer_with_one_molecule_missing": {"Al₂O₃": {"not_searched": ["The clean face's reaction O–H* + MoCp₂H₂ → O–MoH(C₅H₅)₂* + H₂ wasn't searched here.", "The clean face's reaction MoCp₂H₂ → MoH(C₅H₅)₂* + H* wasn't searched here."], "whole_molecule": {"held_by": "no bond or hydrogen bond, going by distances", "shortest_distances_Å": {"its Mo to an inhibitor's H": 2.86}, "height_of_its_Mo_above_the_undisturbed_layer's_highest_heavy_atom_Å": 0.3, "bader_charge_of_the_bound_molecule_e": 0.03, "binding_energy_eV": {"r²SCAN+rVV10": -0.79, "rev-vdW-DF2": -0.67, "optB88-vdW": -0.98, "HSE06-D3(BJ)": -0.86, "ωB97M-V": -0.93, "spread": "0.31 eV (39%)"}, "vibrations": "estimated", "desorption": {"log10_prefactor_per_second_at_250_C": 17.0, "log10_rate_constant_per_second": {"r²SCAN+rVV10": [8.9, 10.5, 11.5], "rev-vdW-DF2": [10.4, 11.7, 12.5], "optB88-vdW": [6.7, 8.7, 10.0], "HSE06-D3(BJ)": [8.2, 9.9, 11.0], "ωB97M-V": [7.3, 9.2, 10.4], "spread": [3.7, 3.0, 2.5]}}}, "other_reactions": [{"equation": "O–H* + MoCp₂H₂ → O–MoH₂(C₅H₅)* + CpH", "doubts": ["Its way in between the inhibitors wasn't followed all the way from the gas, and may have a higher point.", "Some of these results are doubtful; see the notes after them."], "r²SCAN+rVV10": {"reaction_energy_with_the_by_product_in_the_gas_eV": 1.54}, "notes_on_the_results": {"doubts": ["Its saddle wasn't followed down to the reactants and the products.", "The search met a form of the layer that lies 0.39 eV below the one that it was given, and its energies count from that.", "Other bonds changed too, or an inhibitor was pushed up, and the energies include that."]}}], "notes_on_the_results": {"doubts": ["The search met a form of the layer that lies 0.39 eV below the one that it was given, and its energies count from that."]}}}, "run_times": {"about": "Measured hours of all the calculations that this pair draws on, most of which other records share. A card is a GPU.", "programs": ["dft", "dft", "PET-MAD-S 1.6.0", "dft-python", "simple-dftd3 1.7"], "r²SCAN+rVV10": {"core_hours": 1911.87, "card_hours": 0.46}, "rev-vdW-DF2": {"core_hours": 143.89}, "optB88-vdW": {"core_hours": 241.73}, "HSE06-D3(BJ)": {"core_hours": 39.3, "card_hours": 0.14}, "ωB97M-V": {"core_hours": 116.91, "card_hours": 0.24}, "searches, and other runs": {"core_hours": 1173.92, "card_hours": 0.38}}}